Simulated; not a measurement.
{"formula": "BaAuSb3", "space_group": "P2_1/m", "property": "Mössbauer parameters", "of": {"nucleus": "121Sb"}, "method": {"name": "r²SCAN+rVV10", "program": "dft", "known_error": "In our tests its isomer shifts missed 16 measured ones by 0.5 mm/s on average, and its quadrupole couplings missed 83 measured ones of various elements, three of them Sb's, by 10% in the median."}, "notes": ["The parameters are for atoms at rest. Velocities are for the γ ray of 37.13 keV. The coupling is eQVzz, for the ground level's tabulated quadrupole moment Q of −543 mb (Stone, IAEA, INDC(NDS)-0833, 2021). A site's number counts its element's sites in the structure's order.", "The isomer shift is against InSb, from the density at the nucleus by a straight line that is fitted to the measured shifts of 16 sites. In our tests that line put InSb itself at +0.47 mm/s, and not at zero. How well it ranks similar crystals hasn't been tested.", "Spin–orbit coupling is left out, which can move the gradients at and beside Au and Sb. In our tests it moved some heavy elements' by next to nothing, and Bi's in Bi₂Se₃ by over half."], "values": {"sites": {"Sb1": {"isomer_shift_mm_per_s": -1.89, "quadrupole_coupling_mm_per_s": 11.65, "Vzz_1e21_V_per_m2": -26.6, "asymmetry": 0.7, "Vzz_axis": "towards a neighbouring Au"}, "Sb2": {"isomer_shift_mm_per_s": -1.88, "quadrupole_coupling_mm_per_s": 11.52, "Vzz_1e21_V_per_m2": -26.3, "asymmetry": 0.1, "Vzz_axis": "at 54° to its shortest bond (to Au)"}}, "mean_isomer_shift_mm_per_s": -1.89}, "structure": {"cell": {"a": 6.339, "b": 7.24, "c": 6.51, "beta": 101.78}, "sites": [["Ba", "2e", 0.2063, 0.25, 0.2186], ["Au", "2e", 0.6634, 0.25, 0.9301], ["Sb", "2e", 0.9156, 0.25, 0.6322], ["Sb", "4f", 0.3046, 0.0091, 0.7499]], "relaxed_in": "r²SCAN+rVV10", "starting_structure": "a calculated one from the Alexandria database"}, "ground_state": {"method": "r²SCAN+rVV10", "program": "dft", "energy_above_hull_meV_per_atom": 88, "magnetic_order": "none"}, "notes_on_the_results": {"notes": ["By Löwdin's projections, Sb1's valence shell holds 1.72 s and 3.32 p electrons, of which the p orbital along the axis of Vzz holds 1.32 electrons, and the two across it 1.00 each on average; Sb2's valence shell holds 1.73 s and 3.43 p electrons, of which the p orbital along the axis of Vzz holds 1.33 electrons, and the two across it 1.05 each on average. These counts move charge from anions to cations, so they compare only between sites with like neighbours, and to about 0.03 electron. In our tests such counts followed large changes of a gradient, but not always those of about 10%. In a few test crystals an s electron was worth about −19 mm/s of shift, and a p electron +1."]}, "run_times": {"this_property": ["r²SCAN+rVV10 single point with electric field gradients, 2 runs (10 atoms): 21 s (640 k-points) and 34 s (1,400 k-points) on 16 vCPUs (AMD EPYC).", "r²SCAN+rVV10 single point (10 atoms, 300 k-points): 15 s on 16 vCPUs (AMD EPYC).", "Together these used 19 vCPU-minutes."]}}